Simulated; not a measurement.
{"formula": "La3Ag2Ga9", "space_group": "Immm", "property": "relaxed structure and formation energy", "method": {"name": "r²SCAN", "program": "dft", "known_error": "On alloys and other crystals with few anions or none in our tests, it missed measured formation enthalpies by 0.05 eV per atom and volumes by 1.5% on average. Its competing phases and elements may have used any of our builds. Put on one zero, their energies agreed within 0.13 meV per atom in nine of ten, but about one magnetic run in fifty ended in another state."}, "notes": ["A learned potential took the relaxation's first steps, and DFT finished it. No distortion of lower symmetry was looked for, except any that an order of spins or orbitals brings, so the crystal may be unstable against one.", "The hull is built from a list of measured and predicted phases of these elements, in the same method. Most of those were relaxed by a learned potential and then loosely by DFT, which in a few left the potential's cell as it was.", "In our tests the cohesive energies of 22 transition metals missed by 0.4 eV per atom on average, and a compound carries its elements' errors in proportion.", "The states at the Fermi level are averaged over about 0.1 eV.", "A label such as La1 counts that element's sites, in the structure's order.", "The formation energy is relative to double hcp La, fcc Ag and α-Ga.", "Our list of phases has no other structure of this formula, so none was compared."], "values": {"formation_energy_eV_per_atom": -0.55, "energy_above_hull_meV_per_atom": 53, "cohesive_energy_eV_per_atom": 3.63, "band_gap_eV": 0.0, "states_at_fermi_level_per_eV_per_atom": 0.35, "unenhanced_sommerfeld_coefficient_mJ_per_K2_per_mol_of_atoms": 0.81, "density_g_per_cm3": 7.26, "volume_Å3_per_atom": 20.59, "magnetic_order": "none", "dimensions_of_bonding": 3, "is_polar": false, "nearest_neighbours_Å": {"Ga–Ga": 2.56, "Ag–Ga": 2.66, "La–Ga": 3.21}, "neighbours": {"La1": "12 Ga (4 at 3.26 and 8 at 3.39 Å) and 4 Ag at 3.51 Å", "La2": "14 Ga at 3.21 to 3.66 Å and 2 Ag at 3.27 Å", "Ag": "8 Ga (2 at 2.66, 4 at 2.90 and 2 at 3.12 Å) and 4 La (2 at 3.27 and 2 at 3.51 Å)", "Ga1": "4 Ga at 2.94 Å, 4 Ag at 3.12 Å and 4 La at 3.27 Å [cuboctahedron]", "Ga2": "4 Ga (2 at 2.63, 1 at 2.70 and 1 at 2.94 Å), 2 Ag at 2.90 Å and 4 La (2 at 3.21, 1 at 3.26 and 1 at 3.54 Å)", "Ga3": "4 Ga (1 at 2.56, 2 at 2.63 and 1 at 2.70 Å), 1 Ag at 2.66 Å and 5 La (2 at 3.23, 2 at 3.39 and 1 at 3.66 Å)"}, "lowest_mixture_of_other_formulas": [{"formula": "LaAgGa3", "space_group": "I-4m2", "share_of_atoms": 0.714, "formation_energy_eV_per_atom": -0.572, "structure_is_by_analogy": true}, {"formula": "LaGa3", "space_group": "C2/m", "share_of_atoms": 0.286, "formation_energy_eV_per_atom": -0.682, "structure_is_by_analogy": true}], "energy_above_that_mixture_meV_per_atom": 53}, "structure": {"cell": {"a": 4.415, "b": 9.86, "c": 13.242}, "sites": [["La", "2a", 0, 0, 0], ["La", "4i", 0, 0, 0.3175], ["Ag", "4h", 0, 0.2231, 0.5], ["Ga", "2d", 0.5, 0, 0.5], ["Ga", "8l", 0, 0.2703, 0.1416], ["Ga", "8l", 0, 0.3703, 0.3315]], "relaxed_in": "r²SCAN", "before_relaxation": {"source": "a calculated one from the Alexandria database", "space_group": "Immm", "cell": {"a": 4.436, "b": 10.03, "c": 13.216}, "sites": [["La", "2a", 0, 0, 0], ["La", "4i", 0, 0, 0.317], ["Ag", "4h", 0, 0.2224, 0.5], ["Ga", "2d", 0.5, 0, 0.5], ["Ga", "8l", 0, 0.2706, 0.1393], ["Ga", "8l", 0, 0.3711, 0.3308]]}}, "notes_on_the_results": {"notes": ["No lower state came from starting with parallel or opposed spins."]}, "run_times": {"relaxation_and_ground_state": ["The learned potential PET-MAD, first guess at the structure, which DFT may not use (14 atoms): 8 s on 4 vCPUs (AMD EPYC).", "r²SCAN single point, 4 runs (14 atoms): from 16 s (144 k-points, light settings) to 23 s (40 k-points, spin-polarised) on 4 vCPUs (Intel Xeon), summing to 75 s.", "r²SCAN single point, 10 runs: from 10 s (14 atoms, 135 k-points, spin-polarised, light settings) to 33 s (28 atoms, 72 k-points, spin-polarised, light settings) on 16 vCPUs (Intel Xeon), summing to 3.1 min.", "r²SCAN relaxation, 2 runs (14 atoms): 14 s (135 k-points, 6 steps) and 30 s (324 k-points, 5 steps) on 16 vCPUs.", "r²SCAN single point with band energies (14 atoms, 160 k-points, bands at 148 k-points): 21 s on 16 vCPUs (Intel Xeon).", "Together these used 72 vCPU-minutes."]}}